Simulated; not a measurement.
{"formula": "FePt6Cu5", "space_group": "Immm", "property": "orbital make-up of the electronic states", "method": {"name": "r²SCAN, with Löwdin's projections of the states", "program": "our DFT code", "known_error": "In our tests on 61 crystals, our DFT code and VASP agreed within 0.05 eV on a centre and 1 point on a share nine times in ten, but another choice of orbitals often changes a share by 10 to 60% of itself, and typically moves a centre by 0.1 eV, or by 0.3 for an early metal's d and 0.7 for a metal's p."}, "notes": ["Our DFT code projects the states on free atoms' orbitals, made orthogonal by Löwdin's method, and our own script averages over energy, so counts and shares are approximate.", "A shell's centre is the mean energy of the middle 80% of its filled states, over all its element's atoms, and its marks are the means around their 10% and 90% points. Its count includes its share of the bonds, so a formally empty shell has one too.", "Energies are from the Fermi level, and states are counted down to −12 eV. A shell may have gaps between its marks, so its centre is a mean and needn't be a level. Weight in a distant band can pull a mark far out, and the centre too.", "Densities of states are of both spins, and are converged to about 5%, except beside narrow peaks and in dips. Those at the Fermi level are averaged over about 0.1 eV, so beside a steep edge they take in its tail.", "The rest of the states lies in shells that aren't named, such as most elements' outer s, or in no orbital, as between the atoms. Most metals' empty p shells aren't projected on, so their neighbours' counts and shares take in part of that weight.", "These states are calculated without spin–orbit coupling, which would split Pt 5d.", "The remaining notes are on the crystal's structure and ground state.", "r²SCAN puts the magnetic metals Cr, Fe and Co too low in energy beside many of their compounds, so one that has been made can seem unstable, most of all where that element is among its competing phases.", "r²SCAN can give a metal moments that are too large, or that the real one lacks, and can choose the wrong order."], "values": {"filled_shells": {"Fe 3d": {"electrons_per_atom": 6.4, "centre_eV": -4.09, "lower_mark_eV": -5.9, "upper_mark_eV": -1.4}, "Pt 5d": {"electrons_per_atom": 9.1, "centre_eV": -3.21, "lower_mark_eV": -5.6, "upper_mark_eV": -0.7}, "Cu 3d": {"electrons_per_atom": 9.7, "centre_eV": -2.42, "lower_mark_eV": -4.3, "upper_mark_eV": -1.0}}, "states_at_the_fermi_level_per_eV_per_atom": 0.44, "mean_states_per_eV_per_atom_in_ranges_from_the_fermi_level": {"−1.5 to 0 eV": 1.41, "−0.3 to 0 eV": 0.58, "0 to 0.3 eV": 0.4, "0 to 1.5 eV": 0.46}, "shares_at_the_fermi_level_percent": {"Pt 5d": 46, "Cu 3d": 22, "Fe 3d": 7, "the rest": 26}, "states_at_the_fermi_level_per_eV_per_atom_of_its_element": {"Fe 3d": 0.35, "Pt 5d": 0.41, "Cu 3d": 0.23}}, "structure": {"cell": {"a": 3.906, "b": 7.112, "c": 11.709}, "sites": [["Fe", "2a", 0, 0, 0], ["Pt", "4h", 0, 0.2537, 0.5], ["Pt", "8l", 0, 0.248, 0.1664], ["Cu", "2d", 0.5, 0, 0.5], ["Cu", "4i", 0, 0, 0.3342], ["Cu", "4j", 0.5, 0, 0.1688]], "relaxed_in": "r²SCAN", "starting_structure": "a calculated one from the Alexandria database"}, "ground_state": {"method": "r²SCAN", "program": "our DFT code", "energy_above_hull_meV_per_atom": 9, "magnetic_order": "ferromagnetic"}, "notes_on_the_results": {"notes": ["Within 1.5 eV of the Fermi level the density of states, per eV and atom and averaged over about 0.1 eV, is highest (2.19) at the lower end of that range. Within 1.5 eV of the Fermi level it is lowest (0.35) at the upper end of that range."]}, "run_times": {"this_property": ["Our DFT code, r²SCAN single point with density of states (12 atoms, 10×10×10 k-mesh, 18×18×18 k-mesh for the density of states, spin-polarised): 5.9 min on 16 vCPUs (AMD EPYC)."]}}